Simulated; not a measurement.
{"formula": "P2Te2S9", "space_group": "Cc", "property": "refractive index and optical absorption", "method": {"name": "r²SCAN+rVV10 by independent particles, moved to HSE06's gap, without excitons, local fields, phonons or spin–orbit coupling", "program": "dft", "known_error": "In our tests on 54 crystals with direct gaps over 1.2 eV, it missed the refractive index measured below the gap by 3% on average, while Abbe numbers were about a quarter too high, and absorption near the edge was often only half the measured."}, "notes": ["If p, d or f levels of Te form a band edge, spin–orbit coupling mixes them, which can brighten a weak or forbidden transition, though not one that parity forbids.", "The onsets share the error of HSE06's gap. In our tests on 150 semiconductors to which it gave 1 to 4 eV, HSE06 missed the measured gap by 0.3 eV on average, and was up to about 1 eV too narrow in ionic ones.", "Coordinates of k are in the reciprocal axes of the conventional cell.", "The remaining notes are on the crystal's structure and ground state.", "The gap in r²SCAN+rVV10 is typically 20 to 30% too narrow, by our tests."], "caution": "Some of these results are doubtful; see the notes after them.", "values": {"refractive_index_at_long_wavelengths": 2.97, "electronic_permittivity": 8.82, "refractive_index_at_589_nm": 3.8, "refractive_index_at_589_nm_by_polarisation": {"at 32° from a": 3.45, "along b": 3.79, "at 21° from c": 4.13}, "birefringence_at_long_wavelengths": 0.369, "birefringence_at_589_nm": 0.679, "abbe_number": null, "onset_of_direct_absorption_at_1_per_μm_eV": 2.13, "onset_above_band_gap_eV": 0.12, "onset_of_direct_absorption_at_10_per_μm_eV": 2.2, "direct_absorption_at_589_nm_per_μm": 0, "efficiency_of_an_ideal_solar_cell_0.5_μm_thick_by_direct_absorption_percent": 18.5}, "structure": {"cell": {"a": 6.777, "b": 16.405, "c": 11.543, "beta": 100.61}, "sites": [["P", "4a", 0, 0.1048, 0], ["P", "4a", 0.0895, 0.1822, 0.6116], ["Te", "4a", 0.3804, 0.2143, 0.3243], ["Te", "4a", 0.4237, 0.012, 0.5578], ["S", "4a", 0.0376, 0.1822, 0.436], ["S", "4a", 0.0514, 0.4159, 0.8929], ["S", "4a", 0.1015, 0.2245, 0.9933], ["S", "4a", 0.1328, 0.2988, 0.6866], ["S", "4a", 0.1326, 0.0745, 0.1666], ["S", "4a", 0.1574, 0.0285, 0.899], ["S", "4a", 0.2098, 0.4017, 0.4382], ["S", "4a", 0.3771, 0.1347, 0.6743], ["S", "4a", 0.3857, 0.373, 0.1913]], "relaxed_in": "r²SCAN+rVV10", "starting_structure": "a calculated one from the Open Quantum Materials Database"}, "ground_state": {"method": "r²SCAN+rVV10", "program": "dft", "energy_above_hull_meV_per_atom": 56, "magnetic_order": "none"}, "notes_on_the_results": {"notes": ["Every transition is moved up by 0.53 eV, which makes the least direct gap 2.13 eV, as in HSE06. The band gap in HSE06 is 2.02 eV, and without phonons nothing is absorbed between the two.", "The transition across r²SCAN+rVV10's least direct gap, at the zone-boundary point k = (0.5, 0.5, 0), is weak: its Kane energy 2|p|²/m is 0.21 eV, as a mean over polarisations. The first transition at that point whose mean Kane energy is 1 eV or more lies 1.09 eV higher. But absorption is strong just above that gap, so the transition across the least direct gap doesn't describe the edge.", "The polarisations' onsets lie close together: their spread, from where one reaches 1 per μm to where all do, is 0.02 eV.", "Up to 9 eV, the mean ε₂, smoothed by 0.1 eV, has a peak of 14 at 3.3 eV.", "The mean index rises by 0.5532 from 656 to 486 nm, for an Abbe number of 5.1, which doesn't count, since the crystal absorbs at or near those wavelengths.", "Sunlight (AM1.5G) offers 14.2 mA/cm² above the band gap of 2.02 eV, of which a film 500 nm thick on a mirror, with no reflection at its front, absorbs 11.8 by direct transitions. With only the radiative loss of a perfect absorber with that gap, a film's efficiency would be 18.5%.", "Spin–orbit coupling, which is left out, narrows the least direct gap by 0.06 eV, and may move the onsets by as much. The absorption at 589 nm could then be much stronger."]}, "run_times": {"this_property": ["HSE06 single point with band energies (26 atoms, 24 k-points, bands at 3 k-points): 39 s on 32 vCPUs (AMD EPYC).", "r²SCAN+rVV10 single point with independent-particle optics (26 atoms, 30 k-points, 212 bands, k·p interpolation between the k-points): 42 s on 16 vCPUs (AMD EPYC).", "r²SCAN+rVV10 single point with independent-particle optics (26 atoms, 30 k-points, 1 k-point for the optics, 45 empty bands): 41 s on 16 vCPUs (AMD EPYC).", "Together these used 43 vCPU-minutes."]}}